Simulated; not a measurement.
{"formula": "BiCuNiS3", "space_group": "P2_12_12_1", "property": "lattice thermal conductivity", "of": {"temperature_K": 300}, "method": {"name": "the phonons' Boltzmann equation with three-phonon, four-phonon and isotope scattering, and wave-like tunnelling between branches, on forces from r²SCAN", "program": "The DFT code, phono3py 4.13 and FourPhonon 1.3, with our own scripts for the force constants", "known_error": "In our test of r²SCAN near 300 K on 44 crystals that are bonded in three dimensions, it lay typically 13% above single crystals' measured values and 50% above polycrystals', and one in ten was off by a factor of 2."}, "notes": ["The crystal is taken as perfectly ordered, and any mixing of its elements on one kind of site, as in a solid solution, would usually lower the conductivity, and greatly if their masses differ widely.", "The conductivity is a mean over directions, for the perfect lattice as it is at 0 K, whether or not that survives to this temperature.", "The force constants were fitted to the forces in 70 randomly displaced supercells, with Born charges found by perturbation theory with r²SCAN.", "The strongest bonds set the cubic forces' share, which says little of a loosely held atom.", "The carriers' medians are weighted by the heat that each mode carries, and that of the free path needn't be the product of the other two. These medians follow whichever modes still carry the heat, so more scattering can raise them.", "Branches are counted from the lowest at each wavevector.", "The phonons' mesh has 189 wavevectors, and a listed mode's share of the heat is that of all its equivalent wavevectors together. The modes nearest Γ also stand for the longer waves that the mesh misses, so their shares, and those of the lowest frequencies, depend on the mesh.", "Tunnelling between branches is in the conductivity, and is left out of the shares of the heat and of the medians.", "Wavevectors q are in the reciprocal axes of the conventional cell.", "The vibrations are calculated without spin–orbit coupling, which can shift them with such heavy atoms.", "The remaining notes are on the crystal's structure and ground state.", "r²SCAN puts Cu's and Ag's filled d levels too high, so such a compound's gap is typically 0.6 to 1.1 eV too narrow, and can close."], "caution": "The crystal's structure or ground state is in some doubt; see the notes after the results.", "values": {"conductivity_W_per_m_K": 2.3, "conductivity_by_axis_W_per_m_K": {"a": 2.2, "b": 3.0, "c": 1.8}, "isotopically_pure_conductivity_W_per_m_K": 2.4, "conductivity_in_100_nm_grains_W_per_m_K": 1.3, "conductivity_by_axis_within_one_100_nm_grain_W_per_m_K": {"a": 1.2, "b": 1.8, "c": 0.96}, "frequency_below_which_heat_is_carried_in_100_nm_grains_cm-1": {"50%": 34, "90%": 119}, "percent_of_heat_by_the_lowest_three_branches_in_100_nm_grains": 65, "lattice_thermal_diffusivity_mm2_per_s": 1.2, "isochoric_heat_capacity_MJ_per_m3_K": 1.97, "heat_carriers": {"median_free_path_nm": 66, "median_speed_km_per_s": 1.7, "median_lifetime_ps": 42, "percent_of_heat_capacity_that_carries_half_the_heat": 0.44}, "frequency_below_which_heat_is_carried_cm-1": {"50%": 25, "90%": 70}, "percent_of_heat_by_frequency_cm-1": {"0 to 20": 23, "20 to 40": 56, "40 to 60": 9, "60 to 80": 4, "80 to 100": 2, "100 to 120": 1, "120 to 140": 2, "over 140": 4}, "percent_of_heat_by_branch": {"1": 36, "2": 27, "3": 16, "4": 5, "5": 2, "6": 0, "7 to 72": 13}, "modes_that_carry_the_most_heat": [{"branch": 3, "at": "q = (0, 1/7, 0)", "equivalent_wavevectors": 2, "frequency_cm-1": 24, "speed_km_per_s": 3.6, "lifetime_ps": 83, "percent_of_heat": 6.4}, {"branch": 1, "at": "q = (0, 1/7, 0)", "equivalent_wavevectors": 2, "frequency_cm-1": 11, "speed_km_per_s": 1.8, "lifetime_ps": 250, "percent_of_heat": 4.8}, {"branch": 1, "at": "q = (1/9, 1/7, 0)", "equivalent_wavevectors": 4, "frequency_cm-1": 18, "speed_km_per_s": 1.7, "lifetime_ps": 120, "percent_of_heat": 4.5}, {"branch": 2, "at": "q = (0, 0, 1/3)", "equivalent_wavevectors": 2, "frequency_cm-1": 21, "speed_km_per_s": 2.2, "lifetime_ps": 80, "percent_of_heat": 4.1}, {"branch": 3, "at": "q = (1/9, 0, 0)", "equivalent_wavevectors": 2, "frequency_cm-1": 25, "speed_km_per_s": 3.0, "lifetime_ps": 52, "percent_of_heat": 3.7}, {"branch": 2, "at": "q = (1/9, 1/7, 0)", "equivalent_wavevectors": 4, "frequency_cm-1": 20, "speed_km_per_s": 1.9, "lifetime_ps": 77, "percent_of_heat": 3.6}, {"branch": 1, "at": "q = (1/9, 1/7, 1/3)", "equivalent_wavevectors": 8, "frequency_cm-1": 23, "speed_km_per_s": 1.6, "lifetime_ps": 51, "percent_of_heat": 3.6}, {"branch": 1, "at": "q = (0, 0, 1/3)", "equivalent_wavevectors": 2, "frequency_cm-1": 15, "speed_km_per_s": 1.6, "lifetime_ps": 130, "percent_of_heat": 3.6}], "heat_capacity_weighted_anharmonic_linewidth_percent_of_frequency": 1.9, "cubic_forces_at_classical_thermal_displacements_percent_of_harmonic": 20, "four_phonon_percent_of_heat_carrying_phonons_scattering": 10, "tunnelling_percent_of_conductivity": 5}, "structure": {"cell": {"a": 4.906, "b": 7.554, "c": 12.365}, "sites": [["Bi", "4a", 0.0765, 0.1217, 0.1333], ["Cu", "4a", 0.0185, 0.1205, 0.4371], ["Ni", "4a", 0.0046, 0.6302, 0.7494], ["S", "4a", 0.2147, 0.3791, 0.7035], ["S", "4a", 0.222, 0.6348, 0.9069], ["S", "4a", 0.2236, 0.1242, 0.9067]], "relaxed_in": "r²SCAN", "starting_structure": "a calculated one from the Open Quantum Materials Database"}, "ground_state": {"method": "r²SCAN", "program": "dft", "energy_above_hull_meV_per_atom": 0, "magnetic_order": "none"}, "notes_on_the_results": {"notes": ["The conductivity would be 11% higher without four-phonon scattering, and unchanged in the relaxation-time approximation.", "Our own correction for the longest sound waves, which phono3py's mesh samples poorly, gives 19% of the conductivity.", "The grains' walls are taken to scatter every phonon. The conductivity in grains includes 0.13 W/(m K) of tunnelling, which was calculated again with the walls' scattering added to the modes' widths. The values by axis within one grain include tunnelling.", "Tunnelling isn't calculated again for the mean values without four-phonon scattering and with one isotope of each element, but is held at 0.13 W/(m K).", "By the fitted force constants, the lowest optical mode at Γ is 34 cm⁻¹, moving the atoms mostly along b, with 64% of its kinetic energy on Bi, 16% on S and 11% on Cu; and the lowest mode of the waves that double the cell, at q = (0, 0, 1/2), is 22 cm⁻¹, moving the atoms mostly along b, with 55% of its kinetic energy on Bi, 20% on S, 14% on Cu and 11% on Ni. Under 40 cm⁻¹ the fit can be off by tens of cm⁻¹, and can hide a weak instability. A mode can be low because its atoms are heavy, so these shares needn't show which atom is held most loosely.", "A separate calculation of its harmonic spectrum, by frozen waves, found no imaginary mode at its own wavevectors.", "The remaining notes are on the crystal's structure and ground state.", "The ground state's band edges weren't searched for again with spin–orbit coupling, so its gap with that may be too wide."]}, "run_times": {"this_property": ["Drawing of randomly displaced supercells: 2 s on 4 vCPUs (AMD EPYC).", "r²SCAN single point, 74 runs: from 14 s (72 atoms, 2×2×2 k-mesh) to 2.1 min (120 atoms, 12 k-points) on 16 vCPUs, summing to 56 min.", "r²SCAN DFPT permittivity and Born charges with their ground state (24 atoms, 96 k-points, 200-point k-mesh for the density and further k-points of its own for the field's response): 9.4 min on 16 vCPUs (Intel Xeon).", "phono3py and FourPhonon, phonon Boltzmann transport with three-phonon scattering and randomly sampled four-phonon processes, after a fit of force constants to given forces (24 atoms, 189 three-phonon q-points): 4.6 min on 16 vCPUs (Intel Xeon).", "Together these used 19 vCPU-hours."]}}